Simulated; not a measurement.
{"series": "Core levels after adsorption of CO on the close-packed faces of bare metals", "what_changes": "the metal", "about": "These values are gathered from the members' own records, and the series may have further members that aren't given here. A pair of members is compared in the methods that have both. The methods disagree on it if two put it in opposite orders, each by more than any stated margin, and it's otherwise too close to tell if one is within that margin. Signs are counted likewise. A percentage is null where the mean size is within the margin. Agreement between methods doesn't show that they're right.", "quantities": [{"quantity": "C 1s binding energy from the Fermi level, in eV", "methods_and_checks": ["Plane-wave PAW DFT in VASP 6.6.1, as the difference of total energies with and without a core hole, corrected on a surface for the hole's periodic images. Each functional takes the same structure, which r²SCAN+rVV10 in our DFT code relaxed, mostly from a learned potential's proposal. Each element's binding energies are tied to one measured line, so the functionals' agreement on their size shows little, and it's their changes between members that test them. The runs have a frozen core, and on our test molecules r²SCAN's 2p shifts of Al, Si, P and S were on average 6 to 7% larger than all-electron PySCF's, by up to 0.6 eV, and some metals' were off by as large a share or more. A small shift whose initial- and final-state parts nearly cancel can be off by a larger one. A member with unlike atoms of an element gives the sort that its note names. Unless the quantity names an element, that atom can be of another element from one member to the next, as the one that binds comes first. Outside metals each face has its own zero, its vacuum level, so a change of binding energy between faces includes that of their potentials, and spectra wouldn't show it as it stands. Members can differ in their site and coverage, and their own records have the known errors."], "members": [{"member": "bare Al(111)", "note": "1s of C in CO, bonded to O, and to Al of the surface; its sort is unchecked against measurements", "r²SCAN": 285.83, "RPBE": 285.62, "PBEsol": 285.84}, {"member": "bare Co(0001)", "note": "1s of C in CO, bonded to O, and to 3 Co of the surface", "r²SCAN": 285.22, "RPBE": 285.13, "PBEsol": 285.32}, {"member": "bare Mo(110)", "note": "1s of C in CO, bonded to O, and to 3 Mo of the surface", "r²SCAN": 284.57, "RPBE": 284.59, "PBEsol": 284.81}, {"member": "bare Ru(0001)", "note": "1s of C in CO, bonded to O, and to Ru of the surface", "r²SCAN": 285.58, "RPBE": 285.44, "PBEsol": 285.64}, {"member": "bare Rh(111)", "note": "1s of C in CO, bonded to O, and to 3 Rh of the surface", "r²SCAN": 285.24, "RPBE": 285.2, "PBEsol": 285.38}, {"member": "bare W(110)", "note": "1s of C in CO, bonded to O, and to 4 W of the surface; its sort is unchecked against measurements", "r²SCAN": 284.69, "RPBE": 284.69, "PBEsol": 284.91}, {"member": "bare Ir(111)", "note": "1s of C in CO, bonded to O, and to Ir of the surface", "r²SCAN": 286.12, "RPBE": 285.94, "PBEsol": 286.13}], "agreement": {"margin": 0.1, "all methods": {"on_each_member's_sign": {"agree": 7, "disagree": 0}, "on_each_pair's_order": {"agree": 19, "disagree": 0, "too_close_to_tell": 2}}, "RPBE against r²SCAN": {"on_each_member's_sign": {"agree": 7, "disagree": 0}, "on_each_pair's_order": {"agree": 19, "disagree": 0, "too_close_to_tell": 2}, "mean_difference": -0.0914, "mean_absolute_difference_as_percent_of_the_mean_size": 0.0, "mean_absolute_difference_in_changes_between_members_as_percent_of_their_mean_size": 15.8}, "PBEsol against r²SCAN": {"on_each_member's_sign": {"agree": 7, "disagree": 0}, "on_each_pair's_order": {"agree": 19, "disagree": 0, "too_close_to_tell": 2}, "mean_difference": 0.111, "mean_absolute_difference_as_percent_of_the_mean_size": 0.0, "mean_absolute_difference_in_changes_between_members_as_percent_of_their_mean_size": 16.3}}}, {"quantity": "shift from free CO's C bonded to O, in eV", "methods_and_checks": ["Plane-wave PAW DFT in VASP 6.6.1, as the difference of total energies with and without a core hole, corrected on a surface for the hole's periodic images. Each functional takes the same structure, which r²SCAN+rVV10 in our DFT code relaxed, mostly from a learned potential's proposal. Each element's binding energies are tied to one measured line, so the functionals' agreement on their size shows little, and it's their changes between members that test them. The runs have a frozen core, and on our test molecules r²SCAN's 2p shifts of Al, Si, P and S were on average 6 to 7% larger than all-electron PySCF's, by up to 0.6 eV, and some metals' were off by as large a share or more. A small shift whose initial- and final-state parts nearly cancel can be off by a larger one. A member with unlike atoms of an element gives the sort that its note names. Unless the quantity names an element, that atom can be of another element from one member to the next, as the one that binds comes first. Outside metals each face has its own zero, its vacuum level, so a change of binding energy between faces includes that of their potentials, and spectra wouldn't show it as it stands. Members can differ in their site and coverage, and their own records have the known errors."], "members": [{"member": "bare Al(111)", "note": "1s of C in CO, bonded to O, and to Al of the surface; counted from free CO's C bonded to O; its sort is unchecked against measurements", "r²SCAN": -6.44, "RPBE": -6.53, "PBEsol": -6.45}, {"member": "bare Co(0001)", "note": "1s of C in CO, bonded to O, and to 3 Co of the surface; counted from free CO's C bonded to O", "r²SCAN": -6.11, "RPBE": -6.21, "PBEsol": -5.97}, {"member": "bare Mo(110)", "note": "1s of C in CO, bonded to O, and to 3 Mo of the surface; counted from free CO's C bonded to O", "r²SCAN": -7.14, "RPBE": -7.08, "PBEsol": -6.84}, {"member": "bare Ru(0001)", "note": "1s of C in CO, bonded to O, and to Ru of the surface; counted from free CO's C bonded to O", "r²SCAN": -5.71, "RPBE": -5.81, "PBEsol": -5.58}, {"member": "bare Rh(111)", "note": "1s of C in CO, bonded to O, and to 3 Rh of the surface; counted from free CO's C bonded to O", "r²SCAN": -5.97, "RPBE": -5.95, "PBEsol": -5.72}, {"member": "bare W(110)", "note": "1s of C in CO, bonded to O, and to 4 W of the surface; counted from free CO's C bonded to O; its sort is unchecked against measurements", "r²SCAN": -6.74, "RPBE": -6.74, "PBEsol": -6.57}, {"member": "bare Ir(111)", "note": "1s of C in CO, bonded to O, and to Ir of the surface; counted from free CO's C bonded to O", "r²SCAN": -4.66, "RPBE": -4.82, "PBEsol": -4.61}], "agreement": {"margin": 0.1, "all methods": {"on_each_member's_sign": {"agree": 7, "disagree": 0}, "on_each_pair's_order": {"agree": 21, "disagree": 0}}, "RPBE against r²SCAN": {"on_each_member's_sign": {"agree": 7, "disagree": 0}, "on_each_pair's_order": {"agree": 21, "disagree": 0}, "mean_difference": -0.0529, "mean_absolute_difference_as_percent_of_the_mean_size": 1.2, "mean_absolute_difference_in_changes_between_members_as_percent_of_their_mean_size": 10.0}, "PBEsol against r²SCAN": {"on_each_member's_sign": {"agree": 7, "disagree": 0}, "on_each_pair's_order": {"agree": 21, "disagree": 0}, "mean_difference": 0.147, "mean_absolute_difference_as_percent_of_the_mean_size": 2.5, "mean_absolute_difference_in_changes_between_members_as_percent_of_their_mean_size": 13.7}}}, {"quantity": "O 1s binding energy from the Fermi level, in eV", "methods_and_checks": ["Plane-wave PAW DFT in VASP 6.6.1, as the difference of total energies with and without a core hole, corrected on a surface for the hole's periodic images. Each functional takes the same structure, which r²SCAN+rVV10 in our DFT code relaxed, mostly from a learned potential's proposal. Each element's binding energies are tied to one measured line, so the functionals' agreement on their size shows little, and it's their changes between members that test them. The runs have a frozen core, and on our test molecules r²SCAN's 2p shifts of Al, Si, P and S were on average 6 to 7% larger than all-electron PySCF's, by up to 0.6 eV, and some metals' were off by as large a share or more. A small shift whose initial- and final-state parts nearly cancel can be off by a larger one. A member with unlike atoms of an element gives the sort that its note names. Unless the quantity names an element, that atom can be of another element from one member to the next, as the one that binds comes first. Outside metals each face has its own zero, its vacuum level, so a change of binding energy between faces includes that of their potentials, and spectra wouldn't show it as it stands. Members can differ in their site and coverage, and their own records have the known errors."], "members": [{"member": "bare Al(111)", "note": "1s of O in CO, bonded to C; its sort is unchecked against measurements", "r²SCAN": 532.71, "RPBE": 532.6, "PBEsol": 532.67}, {"member": "bare Co(0001)", "note": "1s of O in CO, bonded to C", "r²SCAN": 530.74, "RPBE": 530.69, "PBEsol": 530.76}, {"member": "bare Mo(110)", "note": "1s of O in CO, bonded to C, and to 2 Mo of the surface", "r²SCAN": 531.64, "RPBE": 531.65, "PBEsol": 531.82}, {"member": "bare Ru(0001)", "note": "1s of O in CO, bonded to C", "r²SCAN": 531.71, "RPBE": 531.69, "PBEsol": 531.75}, {"member": "bare Rh(111)", "note": "1s of O in CO, bonded to C", "r²SCAN": 530.32, "RPBE": 530.35, "PBEsol": 530.41}, {"member": "bare W(110)", "note": "1s of O in CO, bonded to C, and to W of the surface; its sort is unchecked against measurements", "r²SCAN": 530.97, "RPBE": 531.01, "PBEsol": 531.15}, {"member": "bare Ir(111)", "note": "1s of O in CO, bonded to C", "r²SCAN": 532.08, "RPBE": 532.05, "PBEsol": 532.11}], "agreement": {"margin": 0.1, "all methods": {"on_each_member's_sign": {"agree": 7, "disagree": 0}, "on_each_pair's_order": {"agree": 20, "disagree": 0, "too_close_to_tell": 1}}, "RPBE against r²SCAN": {"on_each_member's_sign": {"agree": 7, "disagree": 0}, "on_each_pair's_order": {"agree": 20, "disagree": 0, "too_close_to_tell": 1}, "mean_difference": -0.0186, "mean_absolute_difference_as_percent_of_the_mean_size": 0.0, "mean_absolute_difference_in_changes_between_members_as_percent_of_their_mean_size": 6.1}, "PBEsol against r²SCAN": {"on_each_member's_sign": {"agree": 7, "disagree": 0}, "on_each_pair's_order": {"agree": 20, "disagree": 0, "too_close_to_tell": 1}, "mean_difference": 0.0714, "mean_absolute_difference_as_percent_of_the_mean_size": 0.0, "mean_absolute_difference_in_changes_between_members_as_percent_of_their_mean_size": 9.8}}}, {"quantity": "shift from free CO's O bonded to C, in eV", "methods_and_checks": ["Plane-wave PAW DFT in VASP 6.6.1, as the difference of total energies with and without a core hole, corrected on a surface for the hole's periodic images. Each functional takes the same structure, which r²SCAN+rVV10 in our DFT code relaxed, mostly from a learned potential's proposal. Each element's binding energies are tied to one measured line, so the functionals' agreement on their size shows little, and it's their changes between members that test them. The runs have a frozen core, and on our test molecules r²SCAN's 2p shifts of Al, Si, P and S were on average 6 to 7% larger than all-electron PySCF's, by up to 0.6 eV, and some metals' were off by as large a share or more. A small shift whose initial- and final-state parts nearly cancel can be off by a larger one. A member with unlike atoms of an element gives the sort that its note names. Unless the quantity names an element, that atom can be of another element from one member to the next, as the one that binds comes first. Outside metals each face has its own zero, its vacuum level, so a change of binding energy between faces includes that of their potentials, and spectra wouldn't show it as it stands. Members can differ in their site and coverage, and their own records have the known errors."], "members": [{"member": "bare Al(111)", "note": "1s of O in CO, bonded to C; counted from free CO's O bonded to C; its sort is unchecked against measurements", "r²SCAN": -5.87, "RPBE": -5.98, "PBEsol": -5.97}, {"member": "bare Co(0001)", "note": "1s of O in CO, bonded to C; counted from free CO's O bonded to C", "r²SCAN": -6.9, "RPBE": -7.08, "PBEsol": -6.88}, {"member": "bare Mo(110)", "note": "1s of O in CO, bonded to C, and to 2 Mo of the surface; counted from free CO's O bonded to C", "r²SCAN": -6.37, "RPBE": -6.45, "PBEsol": -6.18}, {"member": "bare Ru(0001)", "note": "1s of O in CO, bonded to C; counted from free CO's O bonded to C", "r²SCAN": -5.89, "RPBE": -5.99, "PBEsol": -5.82}, {"member": "bare Rh(111)", "note": "1s of O in CO, bonded to C; counted from free CO's O bonded to C", "r²SCAN": -7.2, "RPBE": -7.23, "PBEsol": -7.04}, {"member": "bare W(110)", "note": "1s of O in CO, bonded to C, and to W of the surface; counted from free CO's O bonded to C; its sort is unchecked against measurements", "r²SCAN": -6.77, "RPBE": -6.86, "PBEsol": -6.67}, {"member": "bare Ir(111)", "note": "1s of O in CO, bonded to C; counted from free CO's O bonded to C", "r²SCAN": -5.01, "RPBE": -5.15, "PBEsol": -4.99}], "agreement": {"margin": 0.1, "all methods": {"on_each_member's_sign": {"agree": 7, "disagree": 0}, "on_each_pair's_order": {"agree": 20, "disagree": 0, "too_close_to_tell": 1}}, "RPBE against r²SCAN": {"on_each_member's_sign": {"agree": 7, "disagree": 0}, "on_each_pair's_order": {"agree": 20, "disagree": 0, "too_close_to_tell": 1}, "mean_difference": -0.104, "mean_absolute_difference_as_percent_of_the_mean_size": 1.7, "mean_absolute_difference_in_changes_between_members_as_percent_of_their_mean_size": 6.2}, "PBEsol against r²SCAN": {"on_each_member's_sign": {"agree": 7, "disagree": 0}, "on_each_pair's_order": {"agree": 20, "disagree": 0, "too_close_to_tell": 1}, "mean_difference": 0.0657, "mean_absolute_difference_as_percent_of_the_mean_size": 1.5, "mean_absolute_difference_in_changes_between_members_as_percent_of_their_mean_size": 12.9}}}, {"quantity": "shift from the substrate's own line, of a surface atom that the species has changed, in eV", "methods_and_checks": ["Plane-wave PAW DFT in VASP 6.6.1, as the difference of total energies with and without a core hole, corrected on a surface for the hole's periodic images. Each functional takes the same structure, which r²SCAN+rVV10 in our DFT code relaxed, mostly from a learned potential's proposal. Each element's binding energies are tied to one measured line, so the functionals' agreement on their size shows little, and it's their changes between members that test them. The runs have a frozen core, and on our test molecules r²SCAN's 2p shifts of Al, Si, P and S were on average 6 to 7% larger than all-electron PySCF's, by up to 0.6 eV, and some metals' were off by as large a share or more. A small shift whose initial- and final-state parts nearly cancel can be off by a larger one. A member with unlike atoms of an element gives the sort that its note names. Unless the quantity names an element, that atom can be of another element from one member to the next, as the one that binds comes first. Outside metals each face has its own zero, its vacuum level, so a change of binding energy between faces includes that of their potentials, and spectra wouldn't show it as it stands. Members can differ in their site and coverage, and their own records have the known errors."], "members": [{"member": "bare Al(111)", "note": "2p3/2 of surface Al bonded to 9 Al, and to C of the species; its sort is unchecked against measurements", "r²SCAN": 0.26, "RPBE": 0.26, "PBEsol": 0.24}, {"member": "bare Co(0001)", "note": "2p3/2 of surface Co bonded to 9 Co, and to C of the species; its own record has a doubt", "r²SCAN": -0.08, "RPBE": -0.12, "PBEsol": -0.14}, {"member": "bare Mo(110)", "note": "3d5/2 of surface Mo bonded to 10 Mo, and to C of the species", "r²SCAN": -0.11, "RPBE": -0.13, "PBEsol": -0.14}, {"member": "bare Ru(0001)", "note": "3d5/2 of surface Ru bonded to 9 Ru, and to C of the species", "r²SCAN": -0.09, "RPBE": -0.1, "PBEsol": -0.12}, {"member": "bare Rh(111)", "note": "3d5/2 of surface Rh bonded to 9 Rh, and to C of the species", "r²SCAN": -0.33, "RPBE": -0.34, "PBEsol": -0.35}, {"member": "bare W(110)", "note": "4f7/2 of surface W bonded to 10 W, and to C of the species; its sort is unchecked against measurements", "r²SCAN": -0.14, "RPBE": -0.14, "PBEsol": -0.13}, {"member": "bare Ir(111)", "note": "4f7/2 of surface Ir bonded to 9 Ir, and to C of the species", "r²SCAN": 0.27, "RPBE": 0.23, "PBEsol": 0.2}], "agreement": {"margin": 0.1, "all methods": {"on_each_member's_sign": {"agree": 5, "disagree": 0, "too_close_to_tell": 2}, "on_each_pair's_order": {"agree": 14, "disagree": 0, "too_close_to_tell": 7}}, "RPBE against r²SCAN": {"on_each_member's_sign": {"agree": 5, "disagree": 0, "too_close_to_tell": 2}, "on_each_pair's_order": {"agree": 14, "disagree": 0, "too_close_to_tell": 7}, "mean_difference": -0.0171, "mean_absolute_difference_as_percent_of_the_mean_size": 9.4, "mean_absolute_difference_in_changes_between_members_as_percent_of_their_mean_size": 8.0}, "PBEsol against r²SCAN": {"on_each_member's_sign": {"agree": 5, "disagree": 0, "too_close_to_tell": 2}, "on_each_pair's_order": {"agree": 14, "disagree": 0, "too_close_to_tell": 7}, "mean_difference": -0.0314, "mean_absolute_difference_as_percent_of_the_mean_size": 18.8, "mean_absolute_difference_in_changes_between_members_as_percent_of_their_mean_size": 12.5}}}]}